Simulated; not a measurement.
{"material": "amorphous Sb₂₄S₇₆", "family": "infrared chalcogenide glasses", "design": {"base": "S", "second": "Sb", "second_percent": 24, "third": null, "third_percent": 0, "fourth": null, "fourth_percent": 0}, "nominal_atomic_percent": {"S": 76.0, "Sb": 24.0}, "method": "One cell of this glass. A learned potential (a NEP) made a melt of about 100 atoms at 1400 K. The DFT code then cooled it on r²SCAN+rVV10's own forces, from 1200 to 300 K at 14 K/ps under 0.3 GPa, at Γ, with large-core PAW datasets, a cutoff of 300 eV, a smearing of 0.15 eV, steps of 7 fs and a loose convergence of the electrons. It then relaxed the atoms and the volume at 0 K, with its usual datasets. One cell's values scatter about the glass's. The load was chosen to bring six trial glasses near their measured densities when a learned potential cooled them. So fast a quench leaves more disorder than a real glass has, and the composition may really crystallise or unmix. The DFT code calculated the cells in r²SCAN+rVV10 at Γ, without spin. A cell counts as relaxed if no force is over 0.15 eV/Å. A learned potential proposes how the ions follow a strain or a field, and directions in which it slides are pinned. That can leave one cell's modulus a fifth too high. The moduli are Voigt's averages, an upper bound. Neighbours are counted within 0.4 Å of the sum of their covalent radii but not across four-membered rings, and their means are over the atoms. The mean bond length averages each kind of bond's median. The formation energy is from the elements' crystals, in the same build and at the same cutoff but on their own k-meshes, with no correction. The electrons' responses are plain r²SCAN's. ε∞ and the Born charges are by perturbation theory, on a shifted 2×2×2 mesh. The spectrum is the DFT code's, of independent electrons on a 2×2×2 mesh, with the empty bands raised by HSE06's shift. Tauc's line is fitted where α is 100,000 to 400,000 per cm. The index is at 1550 nm, from that spectrum alone. The index leaves out the defects' absorption, below the Tauc gap or under 0.25 eV in r²SCAN. From that cut up to the foot of the range of Tauc's fit, or to 0.2 eV above the cut if that is higher, ε₂ is capped by a curve of Tauc's form, (1 − cut/E)², which is scaled to meet the spectrum there, so that ε₂ falls to zero with no step. That shape is a choice. The cut, and the share of ε₂ that the cap keeps, are the whole glass's. A nearly gapless cell's index can be a fifth from the others'. In plain r²SCAN this cell's gap is 1.54 eV at Γ, but 1.47 eV on the spectrum's mesh, so a gap at Γ overstates its band gap.", "check_against_measurements": "None of these values has been checked against measurements.", "atoms_in_the_cell": {"S": 76, "Sb": 24}, "density_g_per_cm3": 3.163, "youngs_modulus_gpa": null, "mean_coordination": 2.28, "mean_bond_length_angstrom": 2.335, "formation_energy_ev_per_atom": -0.092, "static_dielectric_constant": 10.491, "refractive_index": 2.417, "tauc_gap_ev": 2.168, "bulk_modulus_gpa": null, "shear_modulus_gpa": null, "electronic_dielectric_constant": 6.011, "hse06_gap_between_levels_at_gamma_ev": 2.083, "failures": [], "structure_relaxed_by_dft": {"cubic_cell_side_angstrom": 14.116, "positions_angstrom": {"S": [[12.831, 13.931, 1.576], [8.701, 6.046, 12.0], [3.692, 3.05, 11.44], [9.678, 6.298, 5.522], [7.38, 4.764, 11.094], [12.464, 2.144, 7.418], [10.773, 0.825, 12.803], [10.56, 9.608, 6.701], [3.541, 4.765, 8.579], [3.21, 5.376, 1.012], [5.077, 1.196, 5.24], [6.671, 13.047, 11.814], [0.431, 7.969, 8.651], [2.198, 11.939, 11.388], [8.143, 11.834, 8.92], [10.87, 11.944, 3.369], [12.228, 9.833, 5.489], [0.556, 6.848, 5.441], [1.616, 3.476, 6.178], [7.8, 10.678, 2.195], [14.047, 8.984, 10.324], [0.192, 11.069, 2.364], [13.792, 10.352, 13.025], [5.592, 4.763, 5.343], [2.925, 9.943, 0.278], [3.194, 13.621, 2.454], [5.127, 10.489, 7.79], [10.038, 2.941, 10.255], [4.659, 6.841, 0.865], [7.055, 0.678, 10.814], [8.48, 7.485, 4.3], [2.238, 6.413, 11.54], [7.725, 7.326, 8.545], [0.383, 13.203, 6.967], [2.128, 2.793, 2.954], [5.827, 2.064, 1.785], [5.986, 7.809, 9.551], [11.468, 8.632, 2.225], [7.24, 4.142, 6.382], [12.097, 4.29, 12.659], [0.056, 6.979, 0.042], [11.064, 6.475, 9.177], [1.958, 1.91, 11.42], [9.307, 11.82, 13.346], [5.736, 9.838, 9.672], [8.394, 3.96, 9.509], [4.945, 6.554, 6.217], [8.432, 1.277, 3.913], [8.334, 1.039, 7.492], [3.469, 8.228, 3.738], [0.576, 5.992, 3.565], [6.403, 5.893, 0.364], [12.617, 11.781, 12.131], [3.533, 12.041, 5.527], [11.401, 8.129, 12.544], [8.811, 6.785, 2.413], [0.628, 9.106, 2.746], [12.228, 11.794, 4.91], [3.446, 13.94, 8.689], [1.609, 4.428, 8.082], [7.575, 12.143, 5.365], [6.239, 9.715, 13.106], [13.4, 0.351, 10.261], [8.937, 4.405, 5.234], [11.196, 9.978, 8.597], [5.818, 10.266, 2.46], [7.451, 5.238, 2.007], [5.158, 8.122, 4.927], [2.947, 8.11, 10.69], [2.583, 8.038, 8.672], [7.664, 13.031, 13.616], [10.766, 2.85, 1.519], [12.991, 2.001, 4.024], [4.366, 3.096, 9.492], [13.877, 1.221, 0.525], [11.408, 12.031, 8.755]], "Sb": [[3.513, 1.628, 1.219], [11.975, 10.806, 1.344], [13.669, 12.072, 9.866], [10.444, 0.384, 1.071], [9.968, 3.123, 13.031], [6.374, 12.717, 7.473], [9.358, 7.834, 10.375], [12.144, 4.552, 10.194], [2.863, 0.232, 4.829], [13.296, 3.191, 1.902], [2.93, 5.111, 3.452], [9.337, 13.856, 5.616], [1.479, 11.824, 13.884], [1.533, 9.094, 5.036], [3.448, 13.998, 11.167], [0.504, 1.178, 8.268], [11.746, 6.88, 0.457], [9.125, 13.965, 9.529], [13.233, 3.735, 5.739], [4.951, 11.308, 0.396], [13.828, 6.905, 11.729], [2.43, 11.876, 7.736], [6.302, 0.15, 3.38], [8.4, 9.569, 0.028]]}}, "notes_on_the_results": {"why_null": "Values of youngs_modulus_gpa, bulk_modulus_gpa and shear_modulus_gpa that aren't known to be sound are left out."}, "run_times": ["melt and quench on a learned NEP in LAMMPS, and an anneal on PET-MAD-S 1.6, of which only 4 hot melts are used here, 6 runs (100 atoms): 1,241 to 1,599 s each on 4 vCPUs (AMD EPYC).", "r²SCAN+rVV10 dynamics in the DFT code, for one of a quench's four stages, 16 runs (100 atoms): 232 to 400 s each on one H100.", "r²SCAN+rVV10 relaxation, 4 runs (100 atoms): 52 to 102 s each on 8 vCPUs (Intel Xeon).", "r²SCAN optical spectrum and HSE06 levels in the DFT code, 4 runs (100 atoms): 67 to 159 s each on 16 vCPUs (AMD EPYC, Intel Xeon).", "r²SCAN+rVV10 elastic constants in the DFT code, with the ions' moves proposed by the learned potential PET-MAD-S 1.6, 3 runs (100 atoms): 157 to 206 s each on 16 vCPUs (AMD EPYC, Intel Xeon).", "r²SCAN response to a field in the DFT code, 4 runs (100 atoms): 14 to 21 s each on one H100.", "r²SCAN+rVV10 force constants in the DFT code, along moves proposed by the learned potential PET-MAD-S 1.6, 4 runs (100 atoms): 105 to 242 s each on 16 vCPUs (AMD EPYC, Intel Xeon).", "elastic constants in the DFT code, with no result: 215 s on 16 vCPUs (AMD EPYC)."]}